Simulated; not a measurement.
{"formula": "RbSb2O4(PO4)", "space_group": "C2/c", "property": "orbital make-up of the electronic states", "method": {"name": "r²SCAN, with Löwdin's projections of the states", "program": "our DFT code", "known_error": "In our tests on 61 crystals, our DFT code and VASP agreed within 0.05 eV on a centre and 1 point on a share nine times in ten, but another choice of orbitals often changes a share by 10 to 60% of itself, and typically moves a centre by 0.1 eV, or by 0.3 for an early metal's d and 0.7 for a metal's p."}, "notes": ["Our DFT code projects the states on free atoms' orbitals, made orthogonal by Löwdin's method, and our own script averages over energy, so counts and shares are approximate.", "A shell's centre is the mean energy of the middle 80% of its filled states, over all its element's atoms, and its marks are the means around their 10% and 90% points. Its count includes its share of the bonds, so a formally empty shell has one too.", "What a shell has below the lowest energy that is counted, as in the 2s bands of N, O and F, is left out, so its count can be short.", "Energies are from the valence-band top, and states are counted down to −12 eV, or −17 for Rb 4p and Sb 5s. A shell may have gaps between its marks, so its centre is a mean and needn't be a level. Weight in a distant band can pull a mark far out, and the centre too.", "The shares of the highest filled and the lowest empty state are means over any states that are degenerate with them. Those within 0.3 eV can differ, since a flatter band nearby can outweigh that state.", "The rest of the states lies in shells that aren't named, such as most elements' outer s, or in no orbital, as between the atoms. Most metals' empty p shells aren't projected on, so their neighbours' counts and shares take in part of that weight.", "These states are calculated without spin–orbit coupling, which would split Rb 4p and Sb 5p.", "The remaining notes are on the crystal's structure and ground state.", "The gap in r²SCAN is typically 20 to 30% too narrow, by our tests."], "values": {"filled_shells": {"Rb 4p": {"electrons_per_atom": 6.0, "centre_eV": -7.95, "lower_mark_eV": -8.2, "upper_mark_eV": -7.7}, "Sb 5s": {"electrons_per_atom": 0.7, "centre_eV": -8.25, "lower_mark_eV": -10.1, "upper_mark_eV": -4.6}, "Sb 5p": {"electrons_per_atom": 1.1, "centre_eV": -4.93, "lower_mark_eV": -8.0, "upper_mark_eV": -2.3}, "P 3p": {"electrons_per_atom": 1.1, "centre_eV": -5.52, "lower_mark_eV": -7.9, "upper_mark_eV": -2.9}, "O 2p": {"electrons_per_atom": 5.1, "centre_eV": -2.48, "lower_mark_eV": -6.7, "upper_mark_eV": -0.5}}, "shares_within_0.3_eV_of_the_valence_band_top_percent": {"O 2p": 98, "the rest": 2}, "shares_within_0.3_eV_of_the_conduction_band_bottom_percent": {"Sb 5s": 39, "O 2p": 28, "Sb 5p": 1, "P 3p": 1, "the rest": 32}, "shares_of_the_highest_filled_state_percent": {"O 2p": 98, "the rest": 1}, "shares_of_the_lowest_empty_state_percent": {"Sb 5s": 37, "O 2p": 25, "Sb 5p": 1, "the rest": 36}}, "structure": {"cell": {"a": 12.537, "b": 7.14, "c": 15.101, "beta": 96.63}, "sites": [["Rb", "8f", 0.0314, 0.1187, 0.3895], ["Sb", "8f", 0.1772, 0.3697, 0.9368], ["Sb", "8f", 0.249, 0.3704, 0.2538], ["P", "8f", 0.0997, 0.3903, 0.6069], ["O", "8f", 0.0164, 0.3722, 0.9349], ["O", "8f", 0.1127, 0.447, 0.1742], ["O", "8f", 0.1274, 0.2022, 0.6537], ["O", "8f", 0.1636, 0.1849, 0.841], ["O", "8f", 0.1683, 0.1653, 0.026], ["O", "8f", 0.1705, 0.4209, 0.3557], ["O", "8f", 0.1712, 0.4224, 0.5322], ["O", "8f", 0.1862, 0.1197, 0.248]], "relaxed_in": "r²SCAN", "starting_structure": "a calculated one from the Materials Cloud three-dimensional crystals database, as copied in the data set Massive Atomic Diversity"}, "ground_state": {"method": "r²SCAN", "program": "our DFT code", "energy_above_hull_meV_per_atom": 0, "magnetic_order": "none"}, "notes_on_the_results": {"notes": ["The highest energy at which Rb 4p holds most of the states is −7.77 eV, with no empty range between that and the next filled states."]}, "run_times": {"this_property": ["Our DFT code, r²SCAN single point with density of states (48 atoms, 48 k-points, 324-point k-mesh for the density of states): 2.4 min on 16 vCPUs (AMD EPYC)."]}}